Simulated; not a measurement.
{"formula": "Ba5Ta4O15", "space_group": "P-3m1", "property": "a calculation that gave no result", "of": "the paramagnet's gap, local moments and mass enhancement, from its d electrons' repulsion", "method": {"name": "DFT+DMFT, starting from the crystal as relaxed in r²SCAN", "program": "Quantum ESPRESSO 7.5", "settings": {"double_counting": "following", "bands": "pbesol", "kelvin": 600, "anion_u": true}, "in_general": "Dynamical mean-field theory solves open d shells' density–density repulsion by quantum Monte Carlo, without magnetic order, spin–orbit coupling or correlations between atoms. It starts from DFT, with a fixed U lowering anions' p levels. U is from linear response (±0.5 eV), and J 70% of the atom's. Gaps are mostly within 1 eV of measurement (Fe₂O₃'s is nearly doubled), γ within about threefold. Some Mott insulators stay metallic. This calculation starts from PBEsol's bands. In our tests its gaps on r²SCAN's and PBEsol's bands differed by up to about 0.8 eV, either way. On r²SCAN's its γ was lower in 9 of 10 metals, typically by 15%, and so further below measurement in 8. On r²SCAN's bands over a third of the high-spin oxides of Mn, Fe and Co didn't settle, and so got no values. On PBEsol's, the fluoride MnF₂'s gap is 2 to 4 eV too narrow. Quantum ESPRESSO gives the bands and U. TRIQS gives the orbitals and lattice sums, and w2dynamics the Monte Carlo, which TRIQS repeats. Our own scripts run the loop, fit the self-energy, and derive gaps, masses and γ."}, "notes": ["Its times may leave out other runs that it had begun."], "structure": {"cell": {"a": 5.8, "c": 11.849}, "sites": [["Ba", "1a", 0, 0, 0], ["Ba", "2d", "1/3", "2/3", 0.2114], ["Ba", "2d", "1/3", "2/3", 0.5679], ["Ta", "2c", 0, 0, 0.3137], ["Ta", "2d", "1/3", "2/3", 0.8962], ["O", "3e", 0.5, 0, 0], ["O", "6i", 0.1633, 0.8367, 0.3859], ["O", "6i", 0.1689, 0.8311, 0.8093]], "relaxed_in": "r²SCAN", "starting_structure": "a measured one from the Crystallography Open Database"}, "notes_on_the_results": {"notes": ["In PBEsol without spin, the d shells of Ta1 and Ta2 have under 0.25 states in the nearest 1.5 eV of the filled bands or of the empty ones. That is this method's cut-off, so it finds no open shell to correlate."]}, "run_times": {"this_calculation": ["Quantum ESPRESSO, PBEsol ground state with its orbital projections (24 atoms): 24 s on 16 vCPUs (AMD EPYC)."]}}